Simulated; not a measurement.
{"formula": "CaZrO3", "space_group": "Cmcm", "property": "Seebeck coefficient against doping and temperature", "of": {"carriers": "electrons"}, "method": {"name": "Boltzmann equation at a constant relaxation time, on HSE06's bands with spin–orbit coupling", "program": "The DFT code and BoltzTraP2 26.3.1", "known_error": "In our only tests with gaps over 1 eV in r²SCAN, on three oxides and TiCoSb, whose gaps reach 2.2 eV, it fell short of all 14 measured coefficients, typically by a third. Our tests had bands that were fitted to HSE06's levels at fewer k-points. Our checks add no k-points between the lines that a note describes, so a value can occasionally be off by several times what they show, above all where many bands cross near an edge, as in a supercell."}, "notes": ["Each mass is that of one parabolic band with as many electrons and the same conductivity or Seebeck coefficient.", "The values without an axis are for grains of all orientations side by side.", "While one sign of carrier conducts, the coefficient depends on how the relaxation time changes with energy, and not on its length. The second set of values has scattering in proportion to the density of states, which in doped crystals missed measurements by more, nearly always falling short, and sometimes had the wrong sign.", "Doping only moves the Fermi level in the static crystal's bands, which is crude at 10²¹ per cm³. Phonon drag and polarons are left out, and whether the crystal can be so doped or so heated isn't calculated.", "The remaining notes are on the crystal's structure and ground state.", "The gap in r²SCAN is typically 20 to 30% too narrow, by our tests."], "structure": {"cell": {"a": 8.02, "b": 8.078, "c": 8.085}, "sites": [["Ca", "4c", 0, 0.0106, 0.25], ["Ca", "4c", 0, 0.4812, 0.25], ["Zr", "8d", 0.25, 0.25, 0], ["O", "8e", 0.1838, 0, 0], ["O", "8f", 0, 0.3112, 0.5529], ["O", "8g", 0.1878, 0.2582, 0.25]], "relaxed_in": "r²SCAN", "starting_structure": "a guess, made by putting other elements into another crystal's structure, and relaxing or resizing it with learned potentials"}, "values": {"net_doping_per_cm3": [1e+18, 1e+19, 1e+20, 1e+21], "seebeck_coefficient_microvolt_per_K": {"300 K": [-464, -269, -103, -35], "600 K": [-556, -359, -175, -68], "900 K": [-616, -419, -230, -99]}, "seebeck_coefficient_with_scattering_by_density_of_states_microvolt_per_K": {"300 K": [-418, -226, -71, 2], "600 K": [-505, -309, -129, -9], "900 K": [-555, -358, -168, -27]}, "seebeck_coefficient_by_axis_microvolt_per_K": {"a": {"300 K": [-462, -267, -101, -55], "600 K": [-554, -357, -174, -97], "900 K": [-625, -428, -242, -135]}, "b": {"300 K": [-464, -269, -103, -28], "600 K": [-556, -359, -174, -57], "900 K": [-612, -415, -224, -84]}, "c": {"300 K": [-464, -269, -104, -38], "600 K": [-557, -360, -176, -72], "900 K": [-619, -421, -233, -104]}}, "conductivity_over_relaxation_time_1e18_per_ohm_m_s": {"300 K": [0.043, 0.43, 4.2, 36], "600 K": [0.042, 0.42, 4.1, 36], "900 K": [0.04, 0.4, 4.0, 35]}, "conductivity_over_relaxation_time_by_axis_1e18_per_ohm_m_s": {"a": {"300 K": [0.013, 0.13, 1.2, 11], "600 K": [0.012, 0.12, 1.2, 12], "900 K": [0.012, 0.12, 1.2, 12]}, "b": {"300 K": [0.06, 0.6, 5.9, 48], "600 K": [0.058, 0.58, 5.7, 46], "900 K": [0.056, 0.56, 5.5, 44]}, "c": {"300 K": [0.056, 0.56, 5.5, 49], "600 K": [0.055, 0.55, 5.4, 49], "900 K": [0.053, 0.53, 5.2, 48]}}, "fermi_level_above_the_conduction_band_bottom_eV": {"300 K": [-0.07, -0.01, 0.09, 0.39], "600 K": [-0.2, -0.08, 0.07, 0.38], "900 K": [-0.36, -0.18, 0.03, 0.36]}, "conductivity_mass_in_electron_masses": {"300 K": [0.66, 0.66, 0.67, 0.78], "600 K": [0.68, 0.68, 0.69, 0.79], "900 K": [0.7, 0.7, 0.71, 0.81]}, "seebeck_mass_in_electron_masses": {"300 K": [0.79, 0.79, 0.8, 1.2], "600 K": [0.81, 0.81, 0.83, 1.2], "900 K": [0.86, 0.87, 0.89, 1.2]}, "highest_power_factor_over_relaxation_time_1e10_W_per_m_K2_s": {"300 K": null, "600 K": 17, "900 K": 34}, "doping_at_that_power_factor_per_cm3": {"300 K": null, "600 K": 1e+21, "900 K": 1e+21}, "seebeck_coefficient_at_that_power_factor_microvolt_per_K": {"300 K": null, "600 K": -68, "900 K": -99}, "with_a_coefficient_of_at_least_100_microvolt_per_K": {"highest_power_factor_over_relaxation_time_1e10_W_per_m_K2_s": {"600 K": null, "900 K": 34}, "doping_at_that_power_factor_per_cm3": {"600 K": null, "900 K": 1e+21}, "seebeck_coefficient_at_that_power_factor_microvolt_per_K": {"600 K": null, "900 K": -100}}, "gap_of_these_bands_eV": 5.2}, "ground_state": {"method": "r²SCAN", "program": "dft", "energy_above_hull_meV_per_atom": 35, "magnetic_order": "none"}, "notes_on_the_results": {"notes": ["HSE06's levels were calculated at every k-point. A rough fit to them, from r²SCAN's bands, served only to choose the first of those k-points.", "The bands have a gap of 5.20 eV, against a gap of 4.16 eV in r²SCAN with spin–orbit coupling.", "Within 0.3 eV of their bottom, the conduction bands have minima at Γ (one valley).", "The sums count the calculated bands' states within 1.2 eV of the band edges, with BoltzTraP2's limit on the Fermi function's argument (fd._FD_XMAX) set to 60. For the second set, our script finds the mean squared velocity at each energy in bins of 0.005 meV, on up to eight randomly shifted k-meshes.", "BoltzTraP2 interpolated the bands from 511 k-points that symmetry leaves distinct, and misses further points near the edges by about 2 meV. The crystal's lattice planes lie up to 8.1 Å apart, so each k-point near a band edge was put on a line of 12 across the zone, at right angles to those planes. As a check, the sums were repeated with lines of half as many, and with a Fourier series that is smoother from one line to the next, each time with other random shifts. That changes the given tables of Seebeck coefficients and conductivities by 3% or less, with a coefficient's size taken as at least 86 μV/K and at most 500. Any that it changes by over 5%, or doesn't give, is null, as is an axis's coefficient wherever its conductivity is. So is any mass or power factor that rests on one, or itself changes by over 10%, or whose best doping isn't settled.", "The highest power factor is sought among the dopings of 10¹⁷ to 10²¹ per cm³ that give the coefficient the carriers' own sign, and leave the Fermi level within 0.5 eV of the gap. At 600 and 900 K it is still rising at one of those limits. At 600 and 900 K its coefficient is under 100 μV/K in size, so the carriers' own conduction of heat would leave a poor thermoelectric.", "The remaining notes are on the crystal's structure and ground state.", "The crystal lies 35 meV per atom above another structure of this formula, a measured one (COD 1532747) in space group Pnma."]}, "run_times": {"this_property": ["r²SCAN+SOC single point with band energies, 6 runs (20 atoms, 32 k-points): from 12 s (bands at 7 k-points) to 44 s (bands at 59 k-points) on 16 vCPUs (AMD EPYC), summing to 2.6 min.", "Gaussian-process model of a hybrid's correction to the bands, 3 runs: 2 s each on 4 vCPUs (AMD EPYC), summing to 6 s.", "HSE06+SOC single point with band energies, 3 runs (20 atoms, 16 k-points, light settings): from 89 s (bands at 12 k-points) to 92 s (bands at 9 k-points) on 16 vCPUs, summing to 4.5 min.", "HSE06+SOC single point with band energies, 7 runs (20 atoms, 16 k-points, light settings): from 12 min (bands at 68 k-points) to 34 min (bands at 83 k-points) on 16 vCPUs (Intel Xeon), summing to 2.3 h.", "BoltzTraP2, band interpolation and Boltzmann transport, 3 runs (20 atoms, 21 bands): from 49 s (342 irreducible k-points) to 56 s (511 irreducible k-points) on 4 vCPUs (Intel Xeon), summing to 2.6 min.", "BoltzTraP2, band interpolation and search for valleys (20 atoms, 21 bands, 180 irreducible k-points): 3 s on 4 vCPUs (Intel Xeon).", "Together these used 39 vCPU-hours."]}}